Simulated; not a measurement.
{"formula": "BiOBr", "space_group": "P4/nmm", "property": "the optical frequencies, with the atoms that move in each", "method": {"name": "lattice dynamics at Γ, starting from the crystal as relaxed in PBEsol", "program": "our DFT code", "run_in": "PBEsol", "as_run": ["Our DFT code calculated the vibrations at Γ by perturbation theory in PBEsol, for the relaxed crystal."], "in_general": "The harmonic frequencies at the zone centre of the primitive cell are calculated in the ground state's own method and magnetic order, for a metal or an insulator. They leave out the longitudinal shift, anharmonicity and the rest of the zone, so they can't show that a crystal is stable. Against 15 or more crystals' measurements, r²SCAN's and HSE06's highest frequency was typically 2 or 3% off, more if soft. Our DFT code gives the force constants, or VASP the forces on displaced atoms, from which our own scripts take them. The scripts impose the crystal's symmetry and the acoustic sum rule, and find the modes."}, "notes": ["Our DFT code calculated the vibrations at Γ by perturbation theory in PBEsol, for the relaxed crystal."], "values": {"lowest_optical_vibration_at_Γ_in_cm⁻¹": 65, "highest_vibration_at_Γ_without_the_longitudinal_shift_in_cm⁻¹": 461}, "structure": {"origin_choice": 2, "cell": {"a": 3.905, "c": 8.308}, "sites": [["Bi", "2c", 0.25, 0.25, 0.1509], ["O", "2a", 0.75, 0.25, 0], ["Br", "2c", 0.25, 0.25, 0.663]], "relaxed_in": "PBEsol", "starting_structure": "a measured one from the Crystallography Open Database"}, "notes_on_the_results": {"notes": ["Optical vibrations at Γ in cm⁻¹, each with the element that has the largest share of its kinetic energy: 65 (×2, 71% Br), 69 (×2, 100% Bi), 82 (×2, 100% Br), 103 (73% Br), 105 (86% Br), 161 (86% Bi), 276 (×2, 95% O), 377 (100% O), 428 (×2, 100% O), 461 (94% O). In a polar crystal these are the transverse frequencies.", "Each element's frequency in cm⁻¹, if one of its atoms moved in every primitive cell, all in step, with the other atoms held, as a root mean square over sites and directions: Bi 95, O 377 and Br 88. That leaves out the forces between an atom and its own copies, the nearest 3.9 Å away, so an atom that moved alone could be far faster. The root mean square of all the frequencies at Γ, with the three acoustic ones as zero, is 230 cm⁻¹."]}, "run_times": {"this_calculation": ["Our DFT code, PBEsol DFPT Γ-point phonons with their ground state (6 atoms, 128 k-points): 33 s on 4 vCPUs (AMD EPYC)."]}}